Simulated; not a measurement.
{"formula": "Fe3Pd12Zn", "space_group": "P4/mmm", "property": "electric field gradients and quadrupole couplings", "method": {"name": "r²SCAN", "program": "our DFT code", "known_error": "In our tests on 74 crystals, none a known magnet or with a U, 83 quadrupole couplings lay typically 10% from the measured ones, but small ones can be far off, and in four salts with nearly degenerate d orbitals Fe's Mössbauer splittings were mostly 1.6 to 3 times too large."}, "notes": ["The gradients are for atoms at rest. Vzz is the tensor's principal value of largest size. A coupling is the size of eQVzz/h, for the isotope's tabulated quadrupole moment Q (Stone, IAEA, INDC(NDS)-0833, 2021). A site's number counts its element's sites in the structure's order.", "The gradients are those of the magnetic state, whose order, uneven filling of the orbitals or slight distortion can give a site a gradient or an asymmetry that the structure's symmetry forbids. Where it makes a site's atoms differ, the largest is given. An NQR line leaves out the hyperfine field of that order, which would split it.", "The remaining notes are on the crystal's structure and ground state.", "r²SCAN puts the magnetic metals Cr, Fe and Co too low in energy beside many of their compounds, so one that has been made can seem unstable, most of all where that element is among its competing phases.", "r²SCAN can give a metal moments that are too large, or that the real one lacks, and can choose the wrong order."], "caution": "Some of these results are doubtful; see the notes after them.", "structure": {"cell": {"a": 3.864, "c": 15.445}, "sites": [["Fe", "1a", 0, 0, 0], ["Fe", "2g", 0, 0, 0.2526], ["Pd", "1c", 0.5, 0.5, 0], ["Pd", "1d", 0.5, 0.5, 0.5], ["Pd", "2h", 0.5, 0.5, 0.2484], ["Pd", "4i", 0, 0.5, 0.1243], ["Pd", "4i", 0, 0.5, 0.3728], ["Zn", "1b", 0, 0, 0.5]], "relaxed_in": "r²SCAN", "starting_structure": "a calculated one from the Alexandria database"}, "values": {"sites": {"Fe1": {"Vzz_1e21_V_per_m2": -0.11, "asymmetry": 0.0}, "Fe2": {"Vzz_1e21_V_per_m2": 0.07, "asymmetry": 0.0}, "Pd1": {"Vzz_1e21_V_per_m2": -2.38, "asymmetry": 0.0, "isotope": "105Pd", "quadrupole_coupling_size_MHz": 38.0, "highest_NQR_line_MHz": 11.4}, "Pd2": {"Vzz_1e21_V_per_m2": -2.3, "asymmetry": 0.0, "isotope": "105Pd", "quadrupole_coupling_size_MHz": 36.7, "highest_NQR_line_MHz": 11.0}, "Pd3": {"Vzz_1e21_V_per_m2": -2.98, "asymmetry": 0.0, "isotope": "105Pd", "quadrupole_coupling_size_MHz": 47.5, "highest_NQR_line_MHz": 14.3}, "Pd4": {"Vzz_1e21_V_per_m2": -2.46, "asymmetry": 0.14, "isotope": "105Pd", "quadrupole_coupling_size_MHz": 39.3, "highest_NQR_line_MHz": 11.7}, "Pd5": {"Vzz_1e21_V_per_m2": -3.1, "asymmetry": 0.28, "isotope": "105Pd", "quadrupole_coupling_size_MHz": 49.5, "highest_NQR_line_MHz": 14.6}, "Zn": {"Vzz_1e21_V_per_m2": 0.39, "asymmetry": 0.0, "Vzz_axis": "along c", "isotope": "67Zn", "quadrupole_coupling_size_MHz": 1.16, "highest_NQR_line_MHz": 0.349}}}, "ground_state": {"method": "r²SCAN", "program": "our DFT code", "energy_above_hull_meV_per_atom": 17, "magnetic_order": "ferromagnetic"}, "notes_on_the_results": {"notes": ["The gradient at Pd1, Pd2, Pd3, Pd4 and Pd5 is what is left of large parts that cancel. In our repeats of gradients over 0.3 × 10²¹ V/m² that passed our other checks, our DFT code's and VASP's sizes differed by over a quarter at 3 of 36 sites of Pd and 12 of 55 of Pt.", "At Fe1, Fe2, Pd1, Pd2, Pd3, Pd4 and Pd5, a coarser mesh of k-points may change the gradient by up to a quarter, or by 0.04 × 10²¹ V/m² where it is small."]}, "run_times": {"this_property": ["Our DFT code, r²SCAN single point with electric field gradients, 2 runs (16 atoms, spin-polarised): 78 s (392 k-points) and 2.5 min (864 k-points) on 16 vCPUs (Intel Xeon)."]}}